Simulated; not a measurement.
{"title": "On fluorinated monoclinic ZrO₂(-111), with 18.0 F per nm², one Zr atom takes 1 acnac in exchange for the surface's halide", "sort": "ligand exchange", "process": "A model of a step in thermal atomic layer etching. Materials and reagents are varied systematically, so this pair needn't be a known or workable etch.", "surface": "fluorinated monoclinic ZrO₂(-111), with 18.0 F per nm². The reacting atom is one of the top Zr atoms, chosen for its bonds to F. As prepared it has 5 F and 3 O as neighbours, of which 1 F is terminal. But the starting surface here is a rebuilt form that a search found, 0.85 eV below the prepared one in r²SCAN+rVV10, in which the Zr atom has already come out onto the surface, 6.4 Å from its site, and has 6 F as neighbours. An O and an F have also traded sites 8 Å from that atom, which gives 0.2 eV of that gain.", "notation": "Each energy is that of its equation's right side less the left, so it's negative where energy is released. What isn't in square brackets is a gas. acnac is 4-iminopent-2-en-2-olate.", "series": [{"series": "On fluorides and fluorinated surfaces, a metal atom takes 1 acnac in exchange for the surface's halide", "what_changes": "the surface", "here": "fluorinated monoclinic ZrO₂(-111), with 18.0 F per nm²"}, {"series": "On fluorinated monoclinic ZrO₂(-111), with 18.0 F per nm², one Zr atom takes 1 of an anionic ligand in exchange for the surface's halide", "what_changes": "the ligand", "here": "acnac"}, {"series": "On fluorinated monoclinic ZrO₂(-111), with 18.0 F per nm², one Zr atom takes one acnac after another", "what_changes": "their number", "here": 1}], "method": {"slab": "The slab was cut from the bulk crystal, with 3 trilayers, of which the lowest is held. Some of the top layer's O were each exchanged for two F, at places that were sought with the learned potential PET-MAD and ranked in r²SCAN+rVV10. That layer is an oxyfluoride, with about a quarter of the F below the surface. Its back has the same ending, which is held too. For this record DFT relaxed all but the 48 held atoms of the slab's 132 (Zr₃₆O₄₈F₄₈), in a periodic cell of 11.97 by 12.18 Å at 114° (1.33 nm²) that is 30 Å high.", "dft": "Plane-wave PAW DFT in our DFT code, with a cutoff of 570 eV (around which the plane waves fade out), the Γ point alone, Gaussian smearing of 0.02 eV and a dipole correction. Each gas is one molecule in a box, at the same cutoff. Structures were converged on r²SCAN+rVV10's own forces, to 0.03 eV/Å unless a doubt says otherwise, by our optimiser, in which a learned potential only chooses the next point. Each energy is then a single point with a search for lower electronic states, magnetic ones included. The values in HSE06-D3(BJ), rev-vdW-DF2, RPBE and ωB97M-V are such single points on r²SCAN+rVV10's structures, and not those methods' own minima or saddles. RPBE has no dispersion term, so can put a state that dispersion binds, as it does a large adsorbed molecule, far too high.", "search": "Each changed surface was searched with the potential PET-MAD-S 1.6, learned from r²SCAN without spin, with D3(BJ) added, in 432 to 768 relaxations from random starts, short hot dynamics, ligands placed anew and hops of anions. Only forms in which every ligand is whole and bonded to the reacting atom, and no other metal atom has moved by over 1.6 Å, were counted. Those counts include a deeper search, from new starts and with more moves of anions, for the starting surface, the surface with 1 acnac on its Zr atom and 1 F fewer and the surface without its Zr atom and 4 F. The prepared surface stays the start unless DFT puts another form over 0.1 eV lower. A further search began from a form of the state before that DFT had relaxed. The vacancy was also searched without the limit on moves, which found nothing over 0.1 eV below the given form. More starts were then made from these states' forms and their relatives' (with other ligands, or more or fewer, on this slab or a like one), and most were first relaxed and ranked with a second learned potential. Such a start led DFT to the given form of [the starting surface], [the surface with 1 acnac on its Zr atom and 1 F fewer] and [the surface without its Zr atom and 4 F]. This record's counts and times leave out that ranking, and the starts that weren't kept. Molecules' shapes and spins were searched with the learned potential OrbMol-v2. DFT relaxed the lowest one or few of each, and its own lowest is given. A lower form may exist."}, "known_errors": ["This sort missed our check against the temperatures at which chlorosilanes and TiCl₄ begin to etch fluoride powders, which tests only an order. Over 17 cases, the energy of an atom's whole removal from one flat face in r²SCAN+rVV10 put 28 of 38 like pairs (74%) in the measured order, where the mark was 75% and chance gives 50%. Those cases rest on seven slabs, and no other ligand or sort of surface was tested.", "A search with twice the effort and another seed led DFT to a form of one of the changed surfaces over 0.1 eV lower in 11 of 46 repeated cases (by up to 1.33 eV). Those repeats were made without any deeper search. On halides, slabs with 1.5 to 2.1 times the atoms changed 12 cases' energies by 0.076 eV on average (2.1% of their mean size), and by at most 0.22. VASP, on the same structures and where it found the same total moments, changed 26 cases' energies by 0.035 eV on average (1.3% of their mean size), and by at most 0.18. A finer k-mesh changed 24 cases' energies by 0.007 eV on average (0.2% of their mean size), and by at most 0.08.", "With two or more ligands on the atom, one search alone can miss a far lower form. ", "Molecules and crystals passed our check of the changes between like cases, against measured or tabulated enthalpies, which include the vibrations that these energies lack. r²SCAN+rVV10's mean errors, with their shares of the enthalpies' mean size, were 0.17 eV (5%) for 19 sublimations of halides, 0.10 eV (9%) for 13 gaseous dimers and adducts, 0.31 eV (33%) for 9 gas reactions that each exchange two to four F for Cl (half of it from InF₃ alone) and 0.33 eV (35%) for 4 reactions that form gaseous acetylacetonates. In the first two groups its values mostly lie above the enthalpies. On r²SCAN+rVV10's structures the four shares were 4, 8, 50 and 52% in HSE06-D3(BJ); 11, 10, 39 and 46% in rev-vdW-DF2; 43, 42, 41 and 53% in RPBE; 4, 5, 35 and 24% in ωB97M-V.", "Energies are electronic ones, extrapolated to no smearing, with no zero-point, thermal or entropy terms and no spin–orbit coupling. They hold for this slab and coverage, and the slab's size wasn't varied for this case.", "These are differences between minima. No barrier was calculated, nor any decomposition of the ligands, and each gas is the one written molecule, though some would condense or form larger ones."], "doubts": ["Some of these results are doubtful; see the notes after them."], "values": [{"quantity": "energy to take up the last ligand from its acid", "definition": "[the starting surface] + Hacnac → [the surface with 1 acnac on its Zr atom and 1 F fewer] + HF", "eV": {"r²SCAN+rVV10": -0.94, "HSE06-D3(BJ)": -1.13, "rev-vdW-DF2": -0.69, "RPBE": 0.68, "ωB97M-V": -1.1}, "agreement": "The 4 methods with dispersion agree on the sign, and span 0.44 eV, or 47% of r²SCAN+rVV10's value. RPBE, without dispersion, has the opposite sign to r²SCAN+rVV10."}, {"quantity": "energy for the atom to leave with its ligands", "definition": "[the surface with 1 acnac on its Zr atom and 1 F fewer] → [the surface without its Zr atom and 4 F] + ZrF₃(acnac)", "eV": {"r²SCAN+rVV10": 3.44, "HSE06-D3(BJ)": 3.42, "rev-vdW-DF2": 2.73, "RPBE": 0.41, "ωB97M-V": 3.61}, "agreement": "The 4 methods with dispersion agree on the sign, and span 0.88 eV, or 26% of r²SCAN+rVV10's value. RPBE, without dispersion, has the same sign as r²SCAN+rVV10."}, {"quantity": "energy for the atom to leave as its plain halide", "definition": "[the starting surface] → [the surface without its Zr atom and 4 F] + ZrF₄", "eV": {"r²SCAN+rVV10": 2.66, "HSE06-D3(BJ)": 2.46, "rev-vdW-DF2": 2.09, "RPBE": 0.89, "ωB97M-V": 2.71}, "agreement": "The 4 methods with dispersion agree on the sign, and span 0.62 eV, or 23% of r²SCAN+rVV10's value. RPBE, without dispersion, has the same sign as r²SCAN+rVV10."}, {"quantity": "energy of the whole removal from this site", "definition": "[the starting surface] + Hacnac → [the surface without its Zr atom and 4 F] + ZrF₃(acnac) + HF", "eV": {"r²SCAN+rVV10": 2.5, "HSE06-D3(BJ)": 2.29, "rev-vdW-DF2": 2.04, "RPBE": 1.08, "ωB97M-V": 2.51}, "agreement": "The 4 methods with dispersion agree on the sign, and span 0.47 eV, or 19% of r²SCAN+rVV10's value. RPBE, without dispersion, has the same sign as r²SCAN+rVV10."}], "notes": ["With 1 acnac, 1 of the surface's own O has changed site. That state's energy includes this, on which the methods can differ much."], "states": {"about": "All of these are r²SCAN+rVV10's, unless a key names another method. An atom's number is its place in the cell, and a bonded neighbour is any atom within about 1.3 times the sum of the covalent radii. A slab's gap and edges are those of the whole thin slab at its k-points, surface states and underside included, so they aren't the material's own. Where a molecule has no bound empty level, its LUMO is a state of its box. The dipole is the whole cell's, and is positive where its positive end is on top. Numbers differ from state to state. Positions are those of the reacting atom, its ligands and their bonded neighbours, or of the atoms around a vacancy, with the vacuum along +z.", "each": [{"state": "the starting surface", "formula": "Zr₃₆O₄₈F₄₈", "other_starts_relaxed_by_dft_lie_higher_by_eV": [0.19, 0.33, 0.33, 0.37, 0.37, 0.43, 0.43, 0.85], "bonded_neighbours_Å": {"Zr112": "F128 1.89, F131 1.89, F95 1.90, F124 2.22, F130 2.22, F127 2.24"}, "bonds_that_tie_it_to_the_surface_Å": {"Zr112": [2.22, 2.22, 2.24]}, "bader_charges_e": {"Zr112": 2.82}, "gap_eV": {"r²SCAN+rVV10": 4.6, "HSE06-D3(BJ)": 5.74}, "band_edges_from_the_vacuum_eV": {"r²SCAN+rVV10": {"highest_filled": -9.79, "lowest_empty": -5.18}, "HSE06-D3(BJ)": {"highest_filled": -10.65, "lowest_empty": -4.91}}, "dipole_e_Å": -0.2, "positions_Å": "F95 0.27 -3.77 18.82; Zr112 -0.48 -2.16 18.16; F124 -1.20 -0.70 16.65; F127 0.88 -2.41 16.40; F128 -1.99 -1.82 19.26; F130 -1.85 -3.40 16.92; F131 0.73 -0.84 18.77"}, {"state": "the surface with 1 acnac on its Zr atom and 1 F fewer", "formula": "Zr₃₆C₅H₈NO₄₉F₄₇", "other_starts_relaxed_by_dft_lie_higher_by_eV": [0.16, 0.18, 0.45, 0.94, 1.0, 1.53, 1.62, 1.62, 1.62], "bonded_neighbours_Å": {"Zr111": "F130 1.89, F126 2.10, F129 2.12, F123 2.19, O132 1.98, N138 2.18"}, "bonds_that_tie_it_to_the_surface_Å": {"Zr111": [2.1, 2.12, 2.19]}, "ligands'_bonds_to_metal_atoms_Å": ["acnac: O132–Zr111 1.98, N138–Zr111 2.18"], "rise_from_its_starting_place_Å": -0.13, "bader_charges_e": {"Zr111": 2.77, "O132": -1.22, "N138": -1.33, "sum over the ligands": -0.42}, "gap_eV": {"r²SCAN+rVV10": 3.03, "HSE06-D3(BJ)": 3.79}, "band_edges_from_the_vacuum_eV": {"r²SCAN+rVV10": {"highest_filled": -6.68, "lowest_empty": -3.65}, "HSE06-D3(BJ)": {"highest_filled": -7.17, "lowest_empty": -3.39}}, "dipole_e_Å": 0.95, "positions_Å": "Zr111 -0.33 -1.94 18.03; F123 -1.06 -0.56 16.50; F126 0.98 -2.39 16.44; F129 -1.71 -3.16 17.00; F130 0.19 -3.32 19.22; O132 -1.44 -0.74 19.15; C133 -1.49 0.57 19.27; C134 -2.83 1.12 19.63; C135 -0.39 1.36 19.07; C136 0.91 0.87 18.75; C137 2.03 1.86 18.73; N138 1.15 -0.40 18.50; H139 -2.79 2.19 19.83; H140 -3.52 0.94 18.81; H141 -3.22 0.59 20.51; H142 -0.49 2.42 19.21; H143 2.17 2.28 19.73; H144 2.96 1.42 18.38; H145 1.76 2.70 18.07; H146 2.13 -0.55 18.26"}, {"state": "Hacnac", "formula": "C₅H₉NO", "bonded_neighbours_Å": {"H1": "N8 1.02"}, "bader_charges_e": {"H1": 0.51, "O2": -1.21, "N8": -1.28}}, {"state": "HF", "formula": "HF", "bonded_neighbours_Å": {"H1": "F2 0.92"}, "bader_charges_e": {"H1": 0.72, "F2": -0.72}}, {"state": "the surface without its Zr atom and 4 F", "formula": "Zr₃₅O₄₈F₄₄", "other_starts_relaxed_by_dft_lie_higher_by_eV": [0.06, 0.09, 0.1, 0.12, 0.15, 1.17, 1.21, 1.3, 1.33, 1.37], "bonded_neighbours_Å": {"F123": "Zr105 1.89", "F126": "Zr111 1.89", "F121": "Zr102 1.89", "Zr105": "F123 1.89, F99 2.23, O92 2.12, O109 2.15, O89 2.19, O86 2.23, O79 2.25", "F124": "Zr106 1.90", "Zr112": "F127 1.88, F117 2.12, F100 2.24, F114 2.41, O85 2.06, O109 2.15, O89 2.16", "Zr106": "F124 1.90, F119 2.19, O88 2.11, O108 2.13, O85 2.16, O91 2.25, O80 2.30"}, "gap_eV": {"r²SCAN+rVV10": 4.55, "HSE06-D3(BJ)": 5.69}, "dipole_e_Å": 0.01, "positions_Å": "Zr105 8.45 9.46 14.56; Zr106 14.61 13.20 14.60; Zr112 11.37 10.92 15.24; F121 5.50 10.90 16.69; F123 8.24 9.57 16.44; F124 14.81 12.93 16.47; F126 4.81 7.33 17.01"}, {"state": "ZrF₃(acnac)", "formula": "ZrC₅H₈NOF₃", "bonded_neighbours_Å": {"Zr1": "F4 1.91, F2 1.91, F3 1.93, O5 2.09, N11 2.22"}, "bader_charges_e": {"Zr1": 2.73, "F2": -0.71, "F3": -0.72, "F4": -0.71, "O5": -1.26, "N11": -1.32}, "homo_lumo_gap_eV": {"r²SCAN+rVV10": 3.71, "HSE06-D3(BJ)": 4.5}, "positions_Å": "Zr1 11.29 8.91 9.25; F2 11.45 10.04 10.79; F3 11.56 7.18 10.08; F4 12.77 8.93 8.04; O5 10.20 10.33 8.17; C6 9.07 10.48 7.56; C7 8.86 11.82 6.93; C8 8.12 9.48 7.51; C9 8.30 8.21 8.09; C10 7.20 7.21 7.92; N11 9.38 7.87 8.76; H12 9.65 12.01 6.21; H13 7.89 11.89 6.44; H14 8.93 12.59 7.70; H15 7.20 9.68 6.98; H16 7.28 6.75 6.93; H17 7.26 6.42 8.66; H18 6.22 7.68 7.98; H19 9.34 6.92 9.11"}, {"state": "ZrF₄", "formula": "ZrF₄", "bonded_neighbours_Å": {"Zr1": "F5 1.90, F3 1.90, F2 1.90, F4 1.90"}, "bader_charges_e": {"Zr1": 2.75, "F5": -0.69}}]}, "notes_on_the_results": {"doubts": ["In the surface with 1 acnac on its Zr atom and 1 F fewer, 4 atoms that lay over 6 Å from the site have moved by over 0.9 Å, so its energy includes a wider rearrangement, and may depend on the cell."]}, "run_times": ["r²SCAN+rVV10 relaxation in our DFT code, with the learned potential PET-MAD choosing the steps, 40 runs (127 to 146 atoms): 41 to 286 s each on 16 vCPUs (AMD EPYC, AMD EPYC 9755, Intel Xeon).", "r²SCAN+rVV10 single point in our DFT code, with a search for lower electronic states, 40 runs (127 to 146 atoms): 79 to 919 s each on 16 vCPUs (AMD EPYC, AMD EPYC 9755, Intel Xeon, Intel Xeon 6975P-C).", "search for low forms with the learned potential PET-MAD and D3(BJ), 9 runs (127 to 146 atoms): 983 to 5,855 s each on 16 vCPUs (AMD EPYC, Intel Xeon).", "search for low forms with the learned potential PET-MAD and D3(BJ), 2 runs (132 atoms): 2,909 to 4,368 s each on 32 vCPUs (AMD EPYC, Intel Xeon).", "rev-vdW-DF2 single point in our DFT code, with a search for lower electronic states, 4 runs (127 to 146 atoms): 92 to 159 s each on 16 vCPUs (AMD EPYC 9755).", "RPBE single point in our DFT code, with a search for lower electronic states, 4 runs (127 to 146 atoms): 79 to 131 s each on 16 vCPUs (AMD EPYC 9755).", "HSE06-D3(BJ) single point in our DFT code, with a search for lower electronic states, 4 runs (127 to 146 atoms): 18 to 24 s each on one H100.", "ωB97M-V single point in our DFT code, with a search for lower electronic states, 4 runs (127 to 146 atoms): 46 to 52 s each on one H100.", "search for a molecule's low forms with the learned potential OrbMol-v2, 4 runs (2 to 19 atoms): 13 to 83 s each on 8 vCPUs (AMD EPYC, Intel Xeon).", "r²SCAN+rVV10 relaxation of a molecule in our DFT code, with the learned potential OrbMol-v2 choosing the steps, 4 runs (2 to 19 atoms): 12 to 53 s each on 16 vCPUs (AMD EPYC, Intel Xeon).", "r²SCAN+rVV10 single point of a molecule in our DFT code, with a search for lower electronic states, 3 runs (2 to 16 atoms): 32 to 53 s each on 8 vCPUs (AMD EPYC).", "rev-vdW-DF2 single point of a molecule in our DFT code, with a search for lower electronic states, 3 runs (2 to 16 atoms): 18 to 33 s each on 8 vCPUs (AMD EPYC).", "RPBE single point of a molecule in our DFT code, with a search for lower electronic states, 3 runs (2 to 16 atoms): 9 to 18 s each on 8 vCPUs (AMD EPYC).", "HSE06-D3(BJ) single point of a molecule in our DFT code, with a search for lower electronic states, 2 runs (5 to 16 atoms): 12 to 19 s each on one H200.", "ωB97M-V single point of a molecule in our DFT code, with a search for lower electronic states, 2 runs (5 to 16 atoms): 14 to 20 s each on one H200.", "HSE06-D3(BJ) single point of a molecule in our DFT code, with a search for lower electronic states (2 atoms): 19 s on 8 vCPUs (AMD EPYC).", "ωB97M-V single point of a molecule in our DFT code, with a search for lower electronic states (2 atoms): 66 s on 8 vCPUs (AMD EPYC).", "r²SCAN+rVV10 single point of a molecule in our DFT code, with a search for lower electronic states (19 atoms): 153 s on 16 vCPUs (Intel Xeon).", "rev-vdW-DF2 single point of a molecule in our DFT code, with a search for lower electronic states (19 atoms): 33 s on 16 vCPUs (AMD EPYC).", "RPBE single point of a molecule in our DFT code, with a search for lower electronic states (19 atoms): 42 s on 16 vCPUs (Intel Xeon).", "HSE06-D3(BJ) single point of a molecule in our DFT code, with a search for lower electronic states (19 atoms): 73 s on 16 vCPUs (Intel Xeon 6975P-C).", "ωB97M-V single point of a molecule in our DFT code, with a search for lower electronic states (19 atoms): 379 s on 16 vCPUs (Intel Xeon 6975P-C)."]}